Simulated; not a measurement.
{"formula": "HfFe4In", "space_group": "F-43m", "property": "orbital make-up of the electronic states", "method": {"name": "r²SCAN, with Löwdin's projections of the states", "program": "our DFT code", "known_error": "In our tests on 61 crystals, our DFT code and VASP agreed within 0.05 eV on a centre and 1 point on a share nine times in ten, but another choice of orbitals often changes a share by 10 to 60% of itself, and typically moves a centre by 0.1 eV, or by 0.3 for an early metal's d and 0.7 for a metal's p."}, "notes": ["Our DFT code projects the states on free atoms' orbitals, made orthogonal by Löwdin's method, and our own script averages over energy, so counts and shares are approximate.", "A shell's centre is the mean energy of the middle 80% of its filled states, over all its element's atoms, and its marks are the means around their 10% and 90% points. Its count includes its share of the bonds, so a formally empty shell has one too.", "Energies are from the Fermi level, and states are counted down to −12 eV, or −17 for Hf 5d, In 5s and In 5p. A shell may have gaps between its marks, so its centre is a mean and needn't be a level. Weight in a distant band can pull a mark far out, and the centre too.", "Densities of states are of both spins, and are converged to about 5%, except beside narrow peaks and in dips. Those at the Fermi level are averaged over about 0.1 eV, so beside a steep edge they take in its tail.", "The rest of the states lies in shells that aren't named, such as most elements' outer s, or in no orbital, as between the atoms. Most metals' empty p shells aren't projected on, so their neighbours' counts and shares take in part of that weight.", "These states are calculated without spin–orbit coupling, which would split Hf 5d and In 5p.", "The remaining notes are on the crystal's structure and ground state.", "r²SCAN puts the magnetic metals Cr, Fe and Co too low in energy beside many of their compounds, so one that has been made can seem unstable, most of all where that element is among its competing phases.", "r²SCAN can give a metal moments that are too large, or that the real one lacks, and can choose the wrong order."], "values": {"filled_shells": {"Hf 5d": {"electrons_per_atom": 3.3, "centre_eV": -2.38, "lower_mark_eV": -5.3, "upper_mark_eV": -0.5}, "Fe 3d": {"electrons_per_atom": 6.8, "centre_eV": -2.39, "lower_mark_eV": -4.2, "upper_mark_eV": -0.7}, "In 5s": {"electrons_per_atom": 1.2, "centre_eV": -6.76, "lower_mark_eV": -8.5, "upper_mark_eV": -2.5}, "In 5p": {"electrons_per_atom": 2.7, "centre_eV": -3.45, "lower_mark_eV": -5.9, "upper_mark_eV": -0.8}}, "states_at_the_fermi_level_per_eV_per_atom": 1.06, "mean_states_per_eV_per_atom_in_ranges_from_the_fermi_level": {"−1.5 to 0 eV": 1.13, "−0.3 to 0 eV": 0.95, "0 to 0.3 eV": 0.61, "0 to 1.5 eV": 0.55}, "shares_at_the_fermi_level_percent": {"Fe 3d": 68, "Hf 5d": 15, "In 5p": 6, "the rest": 11}, "states_at_the_fermi_level_per_eV_per_atom_of_its_element": {"Hf 5d": 0.93, "Fe 3d": 1.09, "In 5s": 0.024, "In 5p": 0.4}}, "structure": {"cell": {"a": 7.028}, "sites": [["Hf", "4a", 0, 0, 0], ["Fe", "16e", 0.6264, 0.6264, 0.6264], ["In", "4c", 0.25, 0.25, 0.25]], "relaxed_in": "r²SCAN", "starting_structure": "a calculated one from the Alexandria database"}, "ground_state": {"method": "r²SCAN", "program": "our DFT code", "energy_above_hull_meV_per_atom": 32, "magnetic_order": "ferrimagnetic"}, "notes_on_the_results": {"notes": ["Within 1.5 eV of the Fermi level the density of states, per eV and atom and averaged over about 0.1 eV, is highest (1.67) at −1.25 eV. Within 1.5 eV of the Fermi level it is lowest (0.30) at +0.85 eV."]}, "run_times": {"this_property": ["Our DFT code, r²SCAN single point with density of states (6 atoms, 9×9×9 k-mesh, 16×16×16 k-mesh for the density of states, spin-polarised): 72 s on 4 vCPUs (AMD EPYC)."]}}